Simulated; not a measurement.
{"formula": "Rb2Ca2USe6", "space_group": "C2/m", "property": "orbital make-up of the electronic states", "method": {"name": "r²SCAN+rVV10, with Löwdin's projections of the states", "program": "our DFT code", "known_error": "In our tests on 61 crystals, our DFT code and VASP agreed within 0.05 eV on a centre and 1 point on a share nine times in ten, but another choice of orbitals often changes a share by 10 to 60% of itself, and typically moves a centre by 0.1 eV, or by 0.3 for an early metal's d and 0.7 for a metal's p."}, "notes": ["Our DFT code projects the states on free atoms' orbitals, made orthogonal by Löwdin's method, and our own script averages over energy, so counts and shares are approximate.", "A shell's centre is the mean energy of the middle 80% of its filled states, over all its element's atoms, and its marks are the means around their 10% and 90% points. Its count includes its share of the bonds, so a formally empty shell has one too.", "Energies are from the valence-band top, and states are counted down to −12 eV, or −17 for Rb 4p, U 6d and Se 4p. A shell may have gaps between its marks, so its centre is a mean and needn't be a level. Weight in a distant band can pull a mark far out, and the centre too.", "In reality the 5f states of U are much changed by spin–orbit coupling and by correlation, which are left out, so their figures are only a rough guide.", "The shares of the highest filled and the lowest empty state are means over any states that are degenerate with them. Those within 0.3 eV can differ, since a flatter band nearby can outweigh that state.", "The rest of the states lies in shells that aren't named, such as most elements' outer s, or in no orbital, as between the atoms. Most metals' empty p shells aren't projected on, so their neighbours' counts and shares take in part of that weight.", "The empty d shell of Ca is projected on for the shares, and not for the counts.", "The d shells of Ca and U are wide enough to take in part of the neighbours' states, so their weight in the filled states can be too high.", "These states are calculated without spin–orbit coupling, which would split Rb 4p and Se 4p.", "The remaining notes are on the crystal's structure and ground state.", "With spin–orbit coupling a gap in r²SCAN+rVV10 is usually too narrow, so it needn't be nearer the real one than the gap without."], "caution": "The crystal's structure or ground state is in some doubt; see the notes after the results.", "values": {"filled_shells": {"Rb 4p": {"electrons_per_atom": 6.0, "centre_eV": -10.27, "lower_mark_eV": -10.7, "upper_mark_eV": -10.1}, "U 6d": {"electrons_per_atom": 2.9, "centre_eV": null, "lower_mark_eV": null, "upper_mark_eV": -1.5}, "U 5f": {"electrons_per_atom": 2.8, "centre_eV": -0.83, "lower_mark_eV": -1.5, "upper_mark_eV": -0.6}, "Se 4p": {"electrons_per_atom": 4.8, "centre_eV": -1.27, "lower_mark_eV": -2.4, "upper_mark_eV": -0.4}}, "shares_within_0.3_eV_of_the_valence_band_top_percent": {"Se 4p": 91, "Ca 3d": 5, "U 5f": 2, "the rest": 2}, "shares_within_0.3_eV_of_the_conduction_band_bottom_percent": {"U 5f": 99}, "shares_of_the_highest_filled_state_percent": {"Se 4p": 95, "Ca 3d": 3, "the rest": 2}, "shares_of_the_lowest_empty_state_percent": {"U 5f": 99, "Ca 3d": 1}}, "structure": {"cell": {"a": 7.244, "b": 12.42, "c": 8.374, "beta": 107.64}, "sites": [["Rb", "4g", 0, 0.1748, 0], ["Ca", "4h", 0, 0.3336, 0.5], ["U", "2c", 0, 0, 0.5], ["Se", "4i", 0.2383, 0, 0.3067], ["Se", "8j", 0.2226, 0.1533, 0.6948]], "relaxed_in": "r²SCAN+rVV10", "starting_structure": "a calculated one from the Alexandria database"}, "ground_state": {"method": "r²SCAN+rVV10", "program": "our DFT code", "energy_above_hull_meV_per_atom": 68, "magnetic_order": "none"}, "notes_on_the_results": {"notes": ["Part of U 6d lies far down, among the s bands, which pull its lower mark down to −11.6 eV, and can pull its centre too, which comes out at −3.59 eV, so neither is given as a value.", "The highest energy at which Rb 4p holds most of the states is −9.98 eV, and the next band begins 7.05 eV above that.", "The remaining notes are on the crystal's structure and ground state.", "At its size, the gap in r²SCAN+rVV10 is typically 20 to 40% too narrow, by our tests, and can be under half the real one."]}, "run_times": {"this_property": ["Our DFT code, r²SCAN+rVV10 single point with density of states, 2 runs (11 atoms, 4×4×4 k-mesh, 567-point k-mesh for the density of states): 68 to 89 s each on 16 vCPUs (Intel Xeon).", "Of these, the runs added for the analysis of the shells (methods run: r²SCAN+rVV10) used 18 vCPU-minutes.", "Of these, the runs added for the analysis of the band edges (methods run: r²SCAN+rVV10) used 24 vCPU-minutes.", "A calculation may also rest on runs that weren't added for it."]}}